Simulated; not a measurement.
{"formula": "CeGdO2Te", "space_group": "I4mm", "property": "effective masses", "method": {"name": "r²SCAN without spin–orbit coupling or phonons, as the bare bands' conductivity masses, averaged over each edge's carriers at 300 K", "program": "The DFT code and BoltzTraP2 26.3.1"}, "notes": ["A carrier's mass is the harmonic mean over directions.", "The distance to the next band is the least at one k-point, among the states within 0.1 eV of the edge.", "The masses are averaged over magnetic domains.", "Spin–orbit coupling on its heavy atoms can change the masses markedly.", "The moments are held in their order, which a real crystal may have lost at 300 K. Another order, even of nearly the same energy, can halve or double a heavy mass.", "The remaining notes are on the crystal's structure and ground state.", "r²SCAN leaves the 4f electron of trivalent Ce at the Fermi level, which can make an insulator a metal. A partly filled 4f shell has several states in r²SCAN, and a calculation can end in one that is up to 0.1 eV per atom above the lowest.", "Beside the open 4f shell of trivalent Ce, Eu or Yb, the gap in r²SCAN usually opens at the 4f levels, and was 4 to 8 times too narrow in our tests on five oxides.", "r²SCAN can choose the wrong magnetic order, or give one to a crystal that really has none."], "caution": "Some of these results are doubtful; see the notes after them.", "structure": {"cell": {"a": 4.019, "c": 12.793}, "sites": [["Ce", "2a", 0, 0, 0], ["Gd", "2a", 0, 0, 0.3196], ["O", "4b", 0, 0.5, 0.4055], ["Te", "2a", 0, 0, 0.6617]], "relaxed_in": "r²SCAN", "starting_structure": "a calculated one from the Open Quantum Materials Database"}, "values": {"electron_mass_mₑ": 3.7, "electron_masses_by_direction_mₑ": {"in the ab plane": 2.7, "along c": 18}, "electron_density_of_states_mass_mₑ": 4.3, "effective_density_of_conduction_states_at_300_K_per_cm3": 2.2e+20, "distance_to_the_next_conduction_band_of_its_spin_eV": 0.1, "hole_mass_mₑ": 25, "hole_masses_by_direction_mₑ": {"in the ab plane": 43, "along c": 14}, "hole_density_of_states_mass_mₑ": 15, "effective_density_of_valence_states_at_300_K_per_cm3": 1.4e+21, "distance_to_the_next_valence_band_of_its_spin_eV": 1.17}, "ground_state": {"method": "r²SCAN", "program": "dft", "energy_above_hull_meV_per_atom": 7, "magnetic_order": "antiferromagnetic"}, "notes_on_the_results": {"notes": ["The gap of these bands, 0.69 eV, is well under HSE06's, 2.40, so their edges may be other states than the real ones, or have other shapes.", "The conduction band may be cerium's 4f, which r²SCAN misplaces.", "The magnetic cell is twice as large as the crystal's primitive cell. That folds the bands, so the next band can be the same one, brought from another wavevector.", "The remaining notes are on the crystal's structure and ground state.", "In its magnetic order, a distortion strains the crystal by up to 0.3% and shifts atoms by up to 0.03 Å, which is averaged out in the structure that is given."], "on_the_method": {"known_error": "We have no test on magnets or on bands as narrow as its electrons' and holes', whose masses depend strongly on the functional, and whose real carriers often hop as small polarons."}}, "run_times": {"this_property": ["r²SCAN single point with band energies, 6 runs (10 atoms, 200 k-points, spin-polarised): from 35 s (bands at 1 k-point) to 2.7 min (bands at 320 k-points) on 16 vCPUs, summing to 8.3 min.", "BoltzTraP2, band interpolation and Boltzmann transport (10 atoms, 10 bands, 329 irreducible k-points): 8 s on 4 vCPUs (AMD EPYC).", "Together these used 2.2 vCPU-hours."]}}